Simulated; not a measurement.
{"film": "silicon-rich hydrogenated amorphous silicon nitride (SiN:H) with 13% H", "guest": "Pb", "charge": "0", "method": "Plane-wave PAW DFT in our DFT code, at Γ, in fixed periodic cells with one added atom of the guest. Many starts were proposed by a learned potential, and r²SCAN found every structure here, with a cutoff of 330 eV, coarse grids and a held total spin. Energies are single points at those structures, with a free spin and the program's search for lower electronic states, in r²SCAN, r²SCAN+rVV10 and PBEsol at 570 eV, and in HSE06 and DD-PBE0 at 510 eV. (The cutoffs are smooth, and the program's warnings quote their upper ends, 10% higher.) Another method may prefer another site, spin or path than r²SCAN's. DD-PBE0 is PBE0 with 1/ε∞ of exact exchange, here 0.25. A full shell with a wide gap was tested for a magnetic state only in r²SCAN. There is no spin–orbit coupling, and no thermal or zero-point term. A cell's highest filled and lowest empty Kohn–Sham levels are given where they lie at the guest, shifted for its images, which can put them outside the gap.", "cells": "The film is modelled by 5 periodic cells, with no surface, which were chosen from 12 for a low energy and a wide gap. Each was built from chosen groups, with no dangling bond, by Wooten, Winer and Weaire's bond switching on our own rough springs, at a chosen 2.6 g/cm³, so its chemistry is assumed, and a deposited film has more defects. The learned potential PET-MAD-S 1.6 then relaxed each, with or without a brief anneal, and kept whichever of 50 or more local disturbances lowered it, and r²SCAN+rVV10 relaxed it to zero stress. This record uses 2 of them.", "check_against_measurements": "This film and charge haven't been checked. In the method's main check, which it missed, singly charged ions' barriers in SiO₂ and As₂Se₃ were about a quarter too low. Six looser comparisons were from 56% too low to 31% too high, and four disputed or doubtful measurements were missed by factors of 2 to 9.", "known_errors": "Cells' barriers scatter by a median 21% of their mean. A missed chain leaves a barrier too high, and a missed site too low. Searched twice as hard from another seed, 11 barriers under 2.8 eV moved by a mean of 7% (37% at worst). Higher ones are usually too high: 11 moved by a mean of 12% (39% at worst), mostly downwards. The RPA, at r²SCAN's structures, differed from 113 full shells' barriers by a mean of 4%, and VASP's r²SCAN from 14 barriers by 1%. In cells four times as large, 9 barriers at charge +1 moved by a mean of 1.4%, and 3 other saddles weren't found again. Real films have rarer and deeper traps, and other defects, than a few small cells do.", "film_alone": {"atoms_in_a_cell": {"Si": 52, "N": 56, "H": 16}, "density_g_per_cm3": 2.63, "r²SCAN_permittivity_at_Γ_as_a_median_of_three_cells": {"static": 7.06, "optical": 4.07}, "gap_at_Γ_eV": {"r²SCAN": 2.62, "r²SCAN+rVV10": 2.59, "PBEsol": 2.21, "HSE06": 3.29, "DD-PBE0": 4.03}, "flaws_summed_over_these_cells": {"Si with 3 bonds": 2}}, "definitions": "A cell's barrier is the highest top on the lowest chain of hops found that takes the guest from its lowest site to a site at least 10 Å away, and counts from the lowest site. The search, in r²SCAN, pulled the guest from the low sites in many directions, ran elastic bands between some of them, converged the saddles that mattered, and relaxed to both sides of each. The other methods were run only at the first site and r²SCAN's one or two highest tops, so they can miss their own highest. It's that atom's own barrier, with no field and no other defect. The charge is the whole cell's, and the barrier has no correction for its images. The film's strain energy is that of its atoms as they stand, with the guest taken away, over the untouched film. Its lasting change compares the last site with the first, each emptied and relaxed. Two of the film's atoms count as bonded up to 0.33 Å over their covalent radii's sum, unless both are Si, Ge, B or P and they share two or more N, O or C neighbours. A bond is listed as broken or made only if their distance also changes by over 0.5 Å, and a metal's contacts with metals, Si or Ge aren't listed.", "this_charge's_mean_energy_over_the_stablest_at_mid-gap_eV": {"r²SCAN": 0.0, "HSE06": 0.0}, "methods_spread_percent_of_r²SCAN's": 19, "methods_agree_on_the_cells'_order": true, "rates": {"about": "log₁₀ of the rate a second of such a move, from each method's mean barrier, with an assumed prefactor of 10¹³ a second, no field, and the film and the charge unchanged. An error of 0.2 eV is 1.5 powers of ten at 400 °C.", "100 °C": {"r²SCAN": -35.9, "r²SCAN+rVV10": -35.5, "PBEsol": -26.7, "HSE06": -34.0, "DD-PBE0": -34.3, "r²SCAN's_slowest_and_fastest_cells": [-52.4, -19.4]}, "400 °C": {"r²SCAN": -14.1, "r²SCAN+rVV10": -13.9, "PBEsol": -9.0, "HSE06": -13.1, "DD-PBE0": -13.2, "r²SCAN's_slowest_and_fastest_cells": [-23.2, -5.0]}}, "by_cell": {"cell 1": {"search": "160 pulls and 4 bands met 68 sites and 14 converged saddles, in 6,496 force calls, of which the last 4,260 gained little or nothing.", "r²SCAN": {"lowest_site": {"film's_bonds_changed": {"broken": {"Si–N": 1}}, "neighbours_Å": "N 2.41, Si 2.63, N 2.70", "cell's_moment_μB": 0, "lowest_empty_level": {"over_the_film's_valence_edge_eV": 2.37, "share_on_the_guest": 0.43}, "film's_strain_energy_eV": 3.18, "atoms_within_3.6_Å_of_the_guest_xyz": "N -1.25 -2.05 -0.18; H -0.94 -1.12 1.94; Si -0.07 -1.03 -2.42; N 1.52 -2.24 0.09; H 0.01 2.23 -1.64; H -0.69 1.43 2.37; Si -0.06 -3.13 0.21; Si -0.17 -2.07 2.79; N -3.04 -0.45 -1.62; H 0.04 1.17 -3.38; N 1.44 -1.49 2.92; Si -2.73 -2.11 -0.96"}, "highest_top": {"distance_from_the_lowest_site_Å": 9.9, "film's_bonds_changed_since_then": {"made": {"Si–N": 1}}, "neighbours_Å": "N 2.50, Si 2.66, N 2.69, N 2.77, Si 2.96, Si 3.09", "cell's_moment_μB": 0, "highest_filled_level": {"over_the_film's_valence_edge_eV": 1.27, "share_on_the_guest": 0.27}, "film's_strain_energy_eV": 1.41, "atoms_within_3.6_Å_of_the_guest_xyz": "H -1.93 -0.96 1.14; N 1.50 0.15 1.99; Si 0.08 1.70 2.05; N 2.40 0.68 -1.00; N 0.14 0.01 -2.76; N -1.71 -1.73 -1.33; Si 2.74 -0.01 0.71; Si -2.73 -0.96 -0.13; Si 1.81 -0.42 -2.30; N -2.88 0.72 -0.47; Si 1.79 -2.26 -1.12; N 0.52 -3.17 -0.38; N -1.69 1.93 1.99; N 2.77 -1.69 0.26; Si -1.28 -1.05 -2.86; Si -1.15 -3.29 -0.81"}, "hops": [{"top_eV": 1.48, "neighbours_at_the_top_Å": "H 1.93", "next_site_eV": 0.05, "neighbours_there_Å": "H 1.86, Si 2.73", "guest_moves_Å": 3.5, "film's_largest_move_Å": 2.3, "lesser_sites_passed": 2}, {"top_eV": 1.18, "neighbours_at_the_top_Å": "N 2.64", "next_site_eV": 0.79, "neighbours_there_Å": "N 2.49, N 2.74, Si 2.99", "guest_moves_Å": 2.8, "film's_largest_move_Å": 2.3, "lesser_sites_passed": 2}, {"top_eV": 1.12, "neighbours_at_the_top_Å": "N 2.62", "next_site_eV": 0.86, "neighbours_there_Å": "H 2.13, N 2.72", "guest_moves_Å": 2.2, "film's_largest_move_Å": 1.0}, {"top_eV": 1.16, "neighbours_at_the_top_Å": "H 2.19, N 2.59", "next_site_eV": 0.83, "neighbours_there_Å": "N 2.59, Si 2.71", "guest_moves_Å": 0.5, "film's_largest_move_Å": 1.6, "lesser_sites_passed": 2}, {"top_eV": 1.34, "top_is": "the highest point of a pull or a band, as no saddle converged", "neighbours_at_the_top_Å": "H 2.33, N 2.61", "next_site_eV": 1.02, "neighbours_there_Å": "H 2.09, N 2.54, Si 2.88", "guest_moves_Å": 1.3, "film's_largest_move_Å": 1.5}, {"top_eV": 2.4, "neighbours_at_the_top_Å": "N 2.50, Si 2.66, N 2.69, N 2.77, Si 2.96, Si 3.09", "next_site_eV": 2.12, "neighbours_there_Å": "N 2.45, N 2.56, N 2.77, Si 2.78, Si 3.09, Si 3.10", "guest_moves_Å": 4.2, "film's_largest_move_Å": 1.5, "lesser_sites_passed": 2}], "film's_bonds_changed_at_the_end": {"made": {"Si–N": 1}}, "lasting_change_in_the_film_eV": 0.0}}, "cell 2": {"search": "6 paths that a learned potential proposed, 829 pulls (254 of them drawing together atoms of the film that had lost a bond) and 25 bands met 295 sites and 53 converged saddles, in 39,085 force calls, of which the last 4,643 gained little or nothing.", "r²SCAN": {"lowest_site": {"film's_bonds_changed": {"broken": {"N–H": 1}}, "neighbours_Å": "H 1.97, N 2.31, N 2.69", "cell's_moment_μB": 0, "film's_strain_energy_eV": 5.13, "atoms_within_3.6_Å_of_the_guest_xyz": "H -1.83 0.59 -0.42; N 0.10 0.72 2.19; H 1.03 -2.10 0.88; H 2.24 -0.18 -1.31; H -1.38 -2.02 0.98; N 0.94 2.49 0.35; H 1.88 2.30 0.00; H -0.96 2.04 -2.12; Si 0.72 2.29 2.06; N -0.13 2.63 -2.08; N -1.90 -1.69 -2.25"}, "highest_top": {"distance_from_the_lowest_site_Å": 10.5, "film's_bonds_changed_since_then": {"broken": {"Si–Si": 1, "Si–N": 3}, "made": {"Si–N": 1, "Si–Si": 1, "N–H": 1}}, "neighbours_Å": "N 2.12, N 2.40, N 2.68, Si 2.83", "cell's_moment_μB": 0, "film's_strain_energy_eV": 7.89, "atoms_within_3.6_Å_of_the_guest_xyz": "N -1.64 1.27 0.42; N 0.51 -0.25 2.33; H -1.56 -2.02 0.51; N 2.67 0.12 0.10; N -1.86 -1.91 -0.46; Si 2.32 -1.36 0.88; N 0.95 -2.09 -1.67; Si -1.13 2.77 -0.07; H -0.74 -0.74 -2.90; Si -0.63 -2.74 -1.33; N 0.58 3.07 0.13; Si 2.74 0.57 -1.65; Si 0.70 -1.10 -3.06; Si -2.92 0.89 1.41; Si 0.81 1.33 3.03; N 1.69 0.28 -3.01; Si 0.28 -1.74 3.11"}, "hops": [{"top_eV": 1.94, "neighbours_at_the_top_Å": "H 1.96", "next_site_eV": 0.17, "neighbours_there_Å": "N 2.41, N 2.54, Si 2.82", "guest_moves_Å": 0.2, "film's_largest_move_Å": 2.7, "lesser_sites_passed": 1}, {"top_eV": 3.18, "neighbours_at_the_top_Å": "H 2.30, Si 2.65, Si 2.65, Si 2.82, Si 3.10", "next_site_eV": 0.86, "neighbours_there_Å": "N 2.39, Si 2.74", "guest_moves_Å": 6.4, "film's_largest_move_Å": 1.7, "lesser_sites_passed": 2}, {"top_eV": 3.26, "top_is": "the highest point of a pull or a band, as no saddle converged", "neighbours_at_the_top_Å": "H 2.17, H 2.28, N 2.56, Si 3.09", "next_site_eV": 0.06, "neighbours_there_Å": "H 2.13, H 2.29, N 2.66, Si 2.85", "guest_moves_Å": 0.7, "film's_largest_move_Å": 2.7, "lesser_sites_passed": 7}, {"top_eV": 3.89, "neighbours_at_the_top_Å": "N 2.51, N 2.54, N 2.64", "next_site_eV": 1.57, "neighbours_there_Å": "N 2.34, N 2.46, N 2.47, Si 2.52", "guest_moves_Å": 3.6, "film's_largest_move_Å": 2.9, "lesser_sites_passed": 3}, {"top_eV": 3.25, "neighbours_at_the_top_Å": "H 2.14, N 2.15, H 2.22, N 2.48", "next_site_eV": 1.15, "neighbours_there_Å": "H 2.34, N 2.57", "guest_moves_Å": 3.5, "film's_largest_move_Å": 1.5, "lesser_sites_passed": 2}, {"top_eV": 4.84, "neighbours_at_the_top_Å": "N 2.12, N 2.40, N 2.68, Si 2.83", "next_site_eV": 1.62, "neighbours_there_Å": "N 2.18, N 2.30, N 2.63", "guest_moves_Å": 4.3, "film's_largest_move_Å": 3.3, "lesser_sites_passed": 1}], "film's_bonds_changed_at_the_end": {"broken": {"Si–Si": 1, "Si–N": 4}, "made": {"Si–N": 2, "Si–Si": 1, "N–H": 1}}, "lasting_change_in_the_film_eV": -1.92}}}, "run_times": ["further relaxations at one charge, in r²SCAN at the searches' cutoff, in our DFT code, 2 runs (125 atoms): 82 to 97 s each on one H100.", "a stretch of the search for hops, in r²SCAN at the searches' cutoff, in our DFT code, 5 runs (125 atoms): 450 to 2,435 s each on one H100.", "single points in r²SCAN, with the search for lower states, in our DFT code, 7 runs (124 to 125 atoms): 157 to 1,025 s each on 8 vCPUs (AMD EPYC 9755).", "single points in r²SCAN, then r²SCAN+rVV10, then PBEsol, with the search for lower states, in our DFT code, 4 runs (125 atoms): 174 to 264 s each on 8 vCPUs (AMD EPYC 9755).", "single points in HSE06, then DD-PBE0, with the search for lower states, in our DFT code, 4 runs (125 atoms): 28 to 33 s each on one H100.", "relaxations of the film with the guest taken out, in r²SCAN at the searches' cutoff, in our DFT code, 2 runs (124 atoms): 277 to 380 s each on 4 vCPUs (AMD EPYC 9755).", "searches for saddles and their ends with a learned potential, and not DFT, 2 runs (125 atoms): 172 to 185 s each on one shared H100.", "saddles from proposed paths, in r²SCAN at the searches' cutoff, in our DFT code (125 atoms): 213 s on one H100.", "bands that could complete a lower chain, in r²SCAN at the searches' cutoff, in our DFT code, 2 runs (125 atoms): 45 to 64 s each on one H100."]}